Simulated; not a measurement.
{"layers_of": "NiCp", "formula": "NiC5H5", "series": "Only the coverage changes.", "abbreviations": {"Cp": "cyclopentadienyl, C5H5"}, "face": "NiAl(110)", "about": "Part of a network of reactions for the thermal atomic layer deposition of NiAl on itself. The slab was cut from the crystal at rev-vdW-DF2's lattice (a = 2.881 Å), and is 6.2 Å thick, with its lowest 50% of atoms held and Al and Ni outermost. In rev-vdW-DF2 it had the lowest surface energy of 8 endings of 5 low-index faces that aren't polar, each in its smallest cell, at chemical potentials midway between those of the film's equilibria with its two neighbouring solids. In rev-vdW-DF2's tests of this slab with Cl, CO and an adatom, a finer k-mesh than the energies' moved an energy of adsorption by up to 0.02 eV (1.2%), a wider cell (where the site was the same) by 0.01 eV (1.1%), and more held layers by 0.04 eV (2.9%), where the percentages are of those energies' mean size.", "method": "Plane-wave PAW DFT in our DFT code. rev-vdW-DF2 made the structures and vibrations, from starts that learned potentials proposed, and r²SCAN+rVV10, optB88-vdW and RPBE are single points on those structures. optB88-vdW is close kin to rev-vdW-DF2, so their agreement shows little. RPBE has no dispersion, so it binds large fragments too weakly, to the slab and to each other. A star marks what is adsorbed. Energies are electronic, with no zero-point energy unless they say so. PET-MAD ran with D3 dispersion. The slab is Al32Ni32, with its lowest 32 atoms held, in a cell of 0.94 nm² by 25 Å, with a dipole correction. Its k-mesh is 2×2 shifted for structures and 3×3 for energies, which are extrapolated from a Gaussian smearing of 0.2 eV. Each energy had a search for lower electronic states. rev-vdW-DF2's also tested for a magnet, and the other methods have spin only where it found one. Each layer is the lowest that was found with every copy whole and touching the slab, and with no atom of the slab over about 1.8 Å from its site. It has to repeat with the cell, so an order that doesn't fit is missed. Copies may not come within bonding distance, of about 1.25 single bonds, except by metal, Si or B atoms, or as bare P. Nothing here tests a layer against breaking up, or against a compound of the film. The cell holds only a few copies, and some counts can't pack evenly in it. So where the binding jumps, and by how much, depends on the cell as well as on the ligand. ", "known_errors": ["Against 9 binding energies of H, O and small molecules on Ru, Rh and Ir, derived from measurements, the mean absolute error was 0.33 eV (29% of the mean size) in rev-vdW-DF2, 0.49 (43%) in r²SCAN+rVV10, 0.33 (29%) in optB88-vdW and 0.29 (25%) in RPBE. In rev-vdW-DF2, all of them were too strong. RPBE's error is mostly that of NH₃ and two alkanes, which it binds too weakly or not at all. In rev-vdW-DF2, 7 differences between them of over 0.2 eV (0.61 on average) were 25% off, and 100% had the right sign. So rev-vdW-DF2 missed our pass mark (0.2 eV and 25%, with differences under 50% off and 85% right in sign). Trends between faces are barely tested. No measured case had a halogen, a precursor or a large ligand, or was on Mo or a compound.", "Against the 7 densest layers seen in vacuum on Ru and Rh, the mean absolute error was 0.10 of a layer (17% of the mean size) in rev-vdW-DF2, 0.14 (23%) in r²SCAN+rVV10, 0.10 (17%) in optB88-vdW and 0.08 (14%) in RPBE. Ours end where one more molecule binds by under 30 kT, partly at assumed temperatures, and Cl's and Br's were 56% and 31% too dense in rev-vdW-DF2, though slow sticking may limit the measured ones. Against 2 measured falls of binding with coverage on Ru, the mean absolute error was 0.18 eV (41% of the mean size) in rev-vdW-DF2, 0.15 (34%) in r²SCAN+rVV10, 0.18 (40%) in optB88-vdW and 0.07 (16%) in RPBE. So rev-vdW-DF2 met our pass mark (20% in the layers, and 0.2 eV and 50% in the falls). No measured case was of a large ligand, or on Mo or a compound.", "For 42 random fragments and faces, a search twice as long from another seed differed by 0.010 eV a copy on average over 216 counts (4% of their mean change with coverage), and 0.24 at worst, where no atom of the slab had moved by over 0.8 Å. Where one had, it was 0.037 eV a copy on average over 69 counts (11% of their mean change with coverage), and 0.23 at worst.", "In 54 random cases with no spin in the narrower cells, VASP's r²SCAN+rVV10 gave the changes in a copy's mean energy with coverage within 0.011 eV of this program's on average (2.4% of their mean size), and 0.05 eV at worst."], "search": "At each count the learned potential PET-MAD began 64 to 96 relaxations, of ordered and random arrangements and of changes to the lowest. Another learned potential also ranked the lowest, with short anneals. DFT relaxed up to 4 of each count, and a lower one may exist.", "reaction": "Ni(solid) + 5 CH4(g) → Ni(Cp)* + 7.5 H2(g)", "how_to_read": "A further copy's energy is the mean for those added since the row before. Structures have z from the clean slab's highest atom, and leave out H. Distances between copies leave out H.", "clean_face_in_rev-vdW-DF2": {"sides_Å": [[9.98, 0.0], [-3.33, 9.41]], "repeats_of_its_smallest_cell": 8, "work_function_eV": 4.89, "highest_atoms_Å": "Al 5.82 4.70 -2.10; Al 0.83 4.70 -2.10; Al 4.16 2.35 -2.10; Al 7.48 0.00 -2.10; Al 9.15 2.35 -2.10; Al 2.49 0.00 -2.10; Al 2.49 7.06 -2.10; Al 7.48 7.06 -2.10; Ni 4.99 7.06 -2.13; Ni 0.00 7.06 -2.13; Ni 3.33 4.70 -2.13; Ni 6.65 2.35 -2.13; Ni 8.32 4.70 -2.13; Ni 1.66 2.35 -2.13; Ni 4.99 0.00 -2.13; Ni 9.98 0.00 -2.13; Al 4.16 5.88 0.00; Al -0.83 5.88 0.00; Al 2.49 3.53 0.00; Al 5.82 1.18 0.00; Al 7.48 3.53 0.00; Al 0.83 1.18 0.00; Al 0.83 8.23 0.00; Al 5.82 8.23 0.00; Ni 6.65 5.88 -0.18; Ni 1.66 5.88 -0.18; Ni 4.99 3.53 -0.18; Ni 8.32 1.18 -0.18; Ni 0.00 3.53 -0.18; Ni 3.33 1.18 -0.18; Ni 3.33 8.23 -0.18; Ni -1.66 8.23 -0.18"}, "layers": [{"copies": 1, "per_nm²": 1.1, "each_further_copy_eV": {"rev-vdW-DF2": 4.96, "r²SCAN+rVV10": 5.62, "optB88-vdW": 4.93, "RPBE": 6.16, "range": "1.23 eV, 23% of their mean size (0.69 eV without RPBE)", "signs": "agree"}, "in_rev-vdW-DF2": {"copies_by_their_bonds": {"Ni to 2 Al and 2 Ni": 1}, "bonds_to_the_slab_Å": {"Ni–Al": "2.45 to 2.46", "Ni–Ni": "2.39 to 2.40"}, "mean_bader_charge_e": -0.62, "work_function_eV": 4.39, "largest_move_of_a_slab_atom_Å": 0.24, "structure_Å": "Ni -0.84 9.41 1.56; C -1.02 8.22 3.29; C -2.02 9.24 3.30; C -1.35 10.51 3.29; C 0.06 10.27 3.27; C 0.26 8.85 3.27"}}, {"copies": 2, "per_nm²": 2.1, "each_further_copy_eV": {"rev-vdW-DF2": 5.08, "r²SCAN+rVV10": 5.76, "optB88-vdW": 5.02, "RPBE": 6.43, "range": "1.41 eV, 25% of their mean size (0.74 eV without RPBE)", "signs": "agree"}, "mean_of_all_copies_eV": {"rev-vdW-DF2": 5.02, "r²SCAN+rVV10": 5.69, "optB88-vdW": 4.97, "RPBE": 6.3}, "in_rev-vdW-DF2": {"copies_by_their_bonds": {"Ni to 2 Al and 2 Ni": 2}, "bonds_to_the_slab_Å": {"Ni–Al": "2.48 to 2.51", "Ni–Ni": "2.39 to 2.40"}, "to_the_nearest_other_copy_Å": "3.63", "mean_bader_charge_e": -0.59, "work_function_eV": 4.28, "largest_move_of_a_slab_atom_Å": 0.15, "structure_Å": "Ni 2.53 7.04 1.63; C 3.67 6.30 3.25; C 2.33 5.84 3.35; C 1.46 6.97 3.44; C 2.28 8.15 3.40; C 3.64 7.73 3.28; Ni -0.86 2.38 1.63; C -0.57 1.35 3.44; C -1.93 1.79 3.35; C -1.93 3.21 3.25; C -0.58 3.66 3.28; C 0.27 2.52 3.40"}}, {"copies": 3, "per_nm²": 3.2, "each_further_copy_eV": {"rev-vdW-DF2": 5.58, "r²SCAN+rVV10": 6.32, "optB88-vdW": 5.43, "RPBE": 7.26, "range": "1.83 eV, 30% of their mean size (0.89 eV without RPBE)", "signs": "agree"}, "mean_of_all_copies_eV": {"rev-vdW-DF2": 5.21, "r²SCAN+rVV10": 5.9, "optB88-vdW": 5.13, "RPBE": 6.62}, "in_rev-vdW-DF2": {"copies_by_their_bonds": {"Ni to 2 Al and 2 Ni": 3}, "bonds_to_the_slab_Å": {"Ni–Al": "2.27 to 2.57", "Ni–Ni": "2.39 to 2.67"}, "to_the_nearest_other_copy_Å": "3.35 to 3.55", "mean_bader_charge_e": -0.68, "work_function_eV": 4.27, "largest_move_of_a_slab_atom_Å": 0.48, "structure_Å": "Ni 3.26 4.63 1.64; C 4.46 4.28 3.33; C 4.01 5.64 3.31; C 2.58 5.63 3.36; C 2.15 4.26 3.43; C 3.30 3.44 3.41; Ni -2.27 7.01 1.75; C -2.72 6.83 3.86; C -2.03 8.05 3.60; C -0.75 7.72 3.05; C -0.67 6.29 2.95; C -1.90 5.75 3.44; Ni 7.41 0.21 1.73; C 7.93 -0.19 3.76; C 6.51 -0.18 3.63; C 6.12 1.11 3.16; C 7.31 1.90 3.01; C 8.43 1.09 3.37"}}, {"copies": 4, "per_nm²": 4.3, "each_further_copy_eV": {"rev-vdW-DF2": 6.16, "r²SCAN+rVV10": 6.76, "optB88-vdW": 6.18, "RPBE": 8.8, "range": "2.64 eV, 38% of their mean size (0.60 eV without RPBE)", "signs": "agree"}, "mean_of_all_copies_eV": {"rev-vdW-DF2": 5.45, "r²SCAN+rVV10": 6.12, "optB88-vdW": 5.39, "RPBE": 7.16}, "in_rev-vdW-DF2": {"copies_by_their_bonds": {"Ni to 2 Al and 2 Ni": 4}, "bonds_to_the_slab_Å": {"Ni–Al": "2.50 to 2.52", "Ni–Ni": "2.41 to 2.46"}, "to_the_nearest_other_copy_Å": "3.00", "mean_bader_charge_e": -0.62, "work_function_eV": 4.15, "largest_move_of_a_slab_atom_Å": 0.16, "structure_Å": "Ni 5.73 4.70 1.66; C 6.29 4.86 3.79; C 5.21 3.93 3.69; C 4.13 4.58 3.05; C 4.51 5.94 2.79; C 5.86 6.09 3.23; Ni 7.46 0.09 1.66; C 7.04 1.63 3.05; C 8.01 0.83 3.69; C 7.50 -0.49 3.79; C 6.19 -0.50 3.23; C 5.88 0.83 2.79; Ni -0.93 9.40 1.66; C -2.14 10.64 2.79; C -0.78 10.79 3.24; C -0.37 9.54 3.79; C -1.45 8.63 3.68; C -2.52 9.29 3.05; Ni 0.81 4.80 1.66; C 1.36 5.54 3.68; C 0.86 4.22 3.79; C -0.45 4.20 3.24; C -0.77 5.52 2.79; C 0.38 6.34 3.05"}}], "denser_layers": "With 5 copies PET-MAD's relaxations left no such layer: two copies came within bonding distance (20 starts); a copy rose out of contact with the slab (12 starts). DFT didn't try that count. So the last row is where the search ended, and a real layer may saturate before or after it.", "whether_the_methods_agree_on_further_copies": {"margin_eV": 0.05, "on_each_member's_sign": {"agree": 4, "disagree": 0}, "on_each_pair's_order": {"agree": 6, "disagree": 0}}, "run_times": ["a search for a fragment's layers with the learned potential PET-MAD (130 atoms): 2,042 s on 16 vCPUs (AMD EPYC).", "anneals by molecular dynamics, and relaxations with a learned potential, and not DFT, 4 runs (75 to 108 atoms): 97 to 110 s each on one shared H100.", "relaxations with a learned potential, and not DFT, 4 runs (75 to 108 atoms): 1 to 2 s each on one shared H100.", "rev-vdW-DF2 relaxation of a slab in our DFT code, 17 runs (64 to 108 atoms): 23 to 303 s each on 16 vCPUs (AMD EPYC).", "rev-vdW-DF2 single point on a slab in our DFT code, with a search for lower electronic states, 6 runs (64 to 108 atoms): 12 to 219 s each on 16 vCPUs (AMD EPYC).", "r²SCAN+rVV10 single point on a slab in our DFT code, with a search for lower electronic states, 5 runs (64 to 108 atoms): 68 to 198 s each on 16 vCPUs (AMD EPYC).", "optB88-vdW single point on a slab in our DFT code, with a search for lower electronic states, 5 runs (64 to 108 atoms): 25 to 62 s each on 16 vCPUs (AMD EPYC).", "RPBE single point on a slab in our DFT code, with a search for lower electronic states, 5 runs (64 to 108 atoms): 17 to 37 s each on 16 vCPUs (AMD EPYC)."]}